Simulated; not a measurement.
{"formula": "C5H8S2", "space_group": "P2_1/c", "property": "refractive index and optical absorption", "method": {"name": "r²SCAN+rVV10 by independent particles, moved to HSE06's gap, without excitons, local fields, phonons or spin–orbit coupling", "program": "dft", "known_error": "In our tests on three crystals of molecules or rare-gas atoms the refractive index was 6 to 9% too high, partly because their relaxed cells are denser than the measured ones."}, "notes": ["The onsets rest on HSE06's gap, which is too narrow in such crystals, and leave out excitons, which lower a real edge and so take back much of that error, or reverse it. In our two tests, that gap lay 0.3 and 0.4 eV above the measured edge of absorption.", "Coordinates of k are in the reciprocal axes of the conventional cell.", "The remaining notes are on the crystal's structure and ground state.", "In a crystal of molecules, the gap in r²SCAN+rVV10 was typically 35 to 45% narrower than by G₀W₀ in our tests."], "structure": {"cell": {"a": 5.697, "b": 18.897, "c": 5.673, "beta": 108.62}, "sites": [["C", "4e", 0.0239, 0.1185, 0.2161], ["C", "4e", 0.036, 0.6511, 0.5438], ["C", "4e", 0.1505, 0.046, 0.2756], ["C", "4e", 0.2141, 0.1595, 0.4266], ["C", "4e", 0.2403, 0.6254, 0.2711], ["H", "4e", 0.0291, 0.0017, 0.2806], ["H", "4e", 0.1054, 0.1851, 0.9243], ["H", "4e", 0.0986, 0.612, 0.6924], ["H", "4e", 0.1376, 0.1944, 0.5365], ["H", "4e", 0.2595, 0.6394, 0.092], ["H", "4e", 0.2629, 0.0328, 0.1576], ["H", "4e", 0.3551, 0.5793, 0.3497], ["H", "4e", 0.351, 0.1882, 0.3658], ["S", "4e", 0.3039, 0.6975, 0.502], ["S", "4e", 0.3445, 0.0769, 0.5847]], "relaxed_in": "r²SCAN+rVV10", "starting_structure": "a measured one from the Crystallography Open Database"}, "values": {"refractive_index_at_long_wavelengths": 1.8, "electronic_permittivity": 3.23, "refractive_index_at_589_nm": 1.83, "refractive_index_at_589_nm_by_polarisation": {"at 21° from a": 1.78, "along b": 1.85, "at 39° from c": 1.86}, "birefringence_at_long_wavelengths": 0.069, "birefringence_at_589_nm": 0.076, "abbe_number": 38, "onset_of_direct_absorption_at_1_per_μm_eV": 4.97, "onset_above_band_gap_eV": 0.13, "onset_of_direct_absorption_at_10_per_μm_eV": 5.27, "direct_absorption_at_589_nm_per_μm": 0, "efficiency_of_an_ideal_solar_cell_0.5_μm_thick_by_direct_absorption_percent": 0.0}, "ground_state": {"method": "r²SCAN+rVV10", "program": "dft", "energy_above_hull_meV_per_atom": 181, "magnetic_order": "none"}, "notes_on_the_results": {"notes": ["Every transition is moved up by 1.03 eV, which makes the least direct gap 4.94 eV, as in HSE06. The band gap in HSE06 is 4.84 eV, and without phonons nothing is absorbed between the two.", "The transition across r²SCAN+rVV10's least direct gap, at a point near k = (0.11, 0, −0.25), is weak: its Kane energy 2|p|²/m is 0.06 eV, as a mean over polarisations. The first transition at that point whose mean Kane energy is 1 eV or more lies 2.14 eV higher.", "The polarisations' onsets lie close together: their spread, from where one reaches 1 per μm to where all do, is 0.05 eV.", "Up to 12 eV, the mean ε₂, smoothed by 0.1 eV, has peaks of 1.6 at 5.5 eV, 1.8 at 7.2 eV, 4.5 at 8.9 eV and 4.0 at 10.7 eV.", "The remaining notes are on the crystal's structure and ground state.", "Its volume ends 5% smaller than in the measured structure from which it began. The calculation leaves out thermal and zero-point expansion."]}, "run_times": {"this_property": ["HSE06 single point with band energies (60 atoms, 12 k-points, bands at 11 k-points): 52 s on 16 vCPUs (Intel Xeon).", "r²SCAN+rVV10 single point with independent-particle optics (60 atoms, 30 k-points, 222 bands, k·p interpolation between the k-points): 33 s on 16 vCPUs (AMD EPYC).", "r²SCAN+rVV10 single point with independent-particle optics (60 atoms, 30 k-points, 1 k-point for the optics, 90 empty bands): 15 s on 16 vCPUs (AMD EPYC).", "Together these used 27 vCPU-minutes."]}}